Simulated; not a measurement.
{"fragment": "SiClCH3", "formula": "SiCH3Cl", "face": "δ-Ni₂Si(100)", "about": "Part of a network of reactions for the thermal atomic layer deposition of Ni2Si on itself. The slab was cut from the crystal at rev-vdW-DF2's lattice (a = 5.016, b = 3.715, c = 7.040 Å), and is 6.9 Å thick, with its lowest 44% of atoms held and Ni outermost. In rev-vdW-DF2 it had the lowest surface energy, by only 1 to 3%, of 57 endings of 9 low-index faces that aren't polar, each in its smallest cell, at chemical potentials midway between those of the film's equilibria with its two neighbouring solids. In rev-vdW-DF2's tests of this slab with Cl, CO and an adatom, a finer k-mesh than the energies' moved an energy of adsorption by up to 0.007 eV (0.5%), a wider cell (where the site was the same) by 0.009 eV (0.7%), and more held layers by 0.07 eV (5.0%), where the percentages are of those energies' mean size. The film is taken to be this form of the crystal, though it may grow in another, or be amorphous.", "method": "Plane-wave PAW DFT. rev-vdW-DF2 made the structures and vibrations, from starts that learned potentials proposed, and r²SCAN+rVV10, optB88-vdW and RPBE are single points on those structures. optB88-vdW is close kin to rev-vdW-DF2, so their agreement shows little, and RPBE has no dispersion, so it binds large fragments too weakly. A star marks what is adsorbed. Each fragment is alone in its cell on a clean face, where a film that grows is crowded and rough. Energies are electronic, with no zero-point energy unless they say so. The slab is Ni48Si24, with its lowest 32 atoms held, in a cell of 1.05 nm² by 22.5 Å, with a dipole correction. Its k-mesh is 2×2 shifted for structures and 3×3 for energies, which are extrapolated from a Gaussian smearing of 0.2 eV. Each energy had a search for lower electronic states. rev-vdW-DF2's also tested for a magnet, and the other methods have spin only where it found one. Free molecules and solids were relaxed in rev-vdW-DF2 too, in cells and meshes of their own, and each method has one cutoff for them and the slab. Atoms count as bonded within 1.22 times the sum of their covalent radii plus 0.1 Å, and hollows of different stacking aren't told apart. Wavenumbers are with the slab held still, so by the reduced mass the stretch of a bond to one of its atoms is too low, by up to about half where that atom is much the lighter.", "search": "The learned potential PET-MAD relaxed 112 starts, which were made by docking it at random sites. It then tried 64 changes to the lowest. Another learned potential relaxed 144 more starts. DFT relaxed 5 of the proposed structures.", "known_errors": ["Against 9 binding energies of H, O and small molecules on Ru, Rh and Ir, derived from measurements, the mean absolute error was 0.33 eV (29% of the mean size) in rev-vdW-DF2, 0.49 (43%) in r²SCAN+rVV10, 0.33 (29%) in optB88-vdW and 0.29 (25%) in RPBE. In rev-vdW-DF2, all of them were too strong. RPBE's error is mostly that of NH₃ and two alkanes, which it binds too weakly or not at all. In rev-vdW-DF2, 7 differences between them of over 0.2 eV (0.61 on average) were 25% off, and 100% had the right sign. So rev-vdW-DF2 missed our pass mark (0.2 eV and 25%, with differences under 50% off and 85% right in sign). Trends between faces are barely tested. No measured case had a halogen, a precursor or a large ligand, or was on Mo or a compound.", "A random 75 early fragments were searched again, about three times as hard and from another seed. In rev-vdW-DF2 that found a state over 0.1 eV lower (3% of a mean formation energy) in 6 of them, by at most 0.8 eV. The larger ones among them had had about 50 to 65 starts on PET-MAD, where later ones have 112."], "first_starts_that_became_something_else_on_PET-MAD": {"SiCH3* + Cl*": 5}, "formation_energy_eV": {"reaction": "CH4(g) + SiH4(g) + HCl(g) → SiClCH3* + 3 H2(g)", "rev-vdW-DF2": -1.92, "r²SCAN+rVV10": -2.12, "optB88-vdW": -1.8, "RPBE": -0.95, "range": "1.17 eV, 69% of their mean size (0.32 eV without RPBE)", "signs": "agree"}, "in_rev-vdW-DF2": {"bonded": "Si to 3 Ni; Cl to 1 Ni", "bonds_to_the_slab_Å": {"Si5–Ni(s)": [2.22, 2.35, 2.53], "Cl6–Ni(s)": [2.31]}, "own_bonds_Å": {"C1–H2": 1.1, "C1–H3": 1.1, "C1–H4": 1.1, "C1–Si5": 1.88, "Si5–Cl6": 2.23}, "bader_charge_e": 0.18, "bader_charges_e": {"C1": -0.72, "H2": 0.03, "H3": 0.04, "H4": 0.03, "Si5": 1.44, "Cl6": -0.64}, "work_function_eV": {"clean": 4.95, "with_it": 4.8}, "d_band_centre_of_the_bonded_atoms_when_clean_eV": -1.52, "largest_move_of_a_slab_atom_Å": 0.27, "wavenumbers_cm-1": "64 86 114 153 163 193 205 255 368 675 742 772 1221 1384 1393 2931 3011 3030", "poses_and_their_eV_above_it_on_the_structures_mesh": [["Si to 3 Ni; Cl to 1 Ni", 0.0], ["Si to 2 Ni and 1 Si; Cl to 2 Ni", 0.01], ["Si to 2 Ni and 1 Si; Cl to 1 Ni", 0.16], ["C to 1 Ni; H to 1 Ni; Si to 3 Ni and 1 Si", 0.26]], "structure_Å": "C1 0.00 0.00 2.35; H2 -0.89 -0.41 1.84; H3 0.63 -0.83 2.72; H4 -0.34 0.60 3.22; Si5 0.96 1.12 1.19; Cl6 2.90 1.18 2.27; Ni(s) 0.93 0.96 -1.34; Ni(s) 2.93 0.44 0.09; Ni(s) 0.28 2.89 0.02"}, "doubts": ["Some of these results are doubtful; see the notes after them."], "notes_on_the_results": {"doubts": ["In DFT 1 of its 5 starts didn't stay whole, and the lowest of those became SiCH3* + Cl*, so this minimum may be a high and short-lived one, whose energy is no guide to how strongly the face binds it."]}, "run_times": ["a search for a fragment's poses with the learned potential PET-MAD (78 atoms): 435 s on 16 vCPUs (AMD EPYC).", "relaxations with a learned potential, and not DFT (78 atoms): 16 s on one shared H100.", "rev-vdW-DF2 relaxation of a slab, 6 runs (72 to 78 atoms): 23 to 333 s each on 16 vCPUs (AMD EPYC, Intel Xeon).", "rev-vdW-DF2 single point on a slab, with a search for lower electronic states, 4 runs (72 to 78 atoms): 21 to 775 s each on 16 vCPUs (AMD EPYC, Intel Xeon).", "r²SCAN+rVV10 single point on a slab, with a search for lower electronic states, 2 runs (72 to 78 atoms): 89 to 143 s each on 16 vCPUs (AMD EPYC).", "optB88-vdW single point on a slab, with a search for lower electronic states, 2 runs (72 to 78 atoms): 32 to 43 s each on 16 vCPUs (AMD EPYC).", "RPBE single point on a slab, with a search for lower electronic states, 2 runs (72 to 78 atoms): 26 to 37 s each on 16 vCPUs (AMD EPYC).", "rev-vdW-DF2 force constants of an adsorbate by finite differences in the DFT code (78 atoms): 448 s on 16 vCPUs (AMD EPYC)."]}